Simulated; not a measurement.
{"formula": "CaY2S4", "space_group": "Pnma", "property": "self-trapping of a carrier as a small polaron", "of": {"carrier": "hole"}, "method": {"name": "r²SCAN supercell at one k-point, searched from several distortions in PBEsol, with the carrier's self-interaction avoided by taking its energy from an orbital of the distorted, neutral cell and its forces from a run with a twentieth of it, and corrected for the cell's size", "program": "VASP 6.6.1, with our DFT code for the permittivities, and pydefect 0.10.1 for the correction", "known_error": "In 34 cases in oxides and halides, of which only three were free holes, it agreed with measurement on whether a carrier traps itself."}, "notes": ["A starting distortion around a single atom was calculated for S, and for no other element. A lower state may have been missed, since the starting structures covered three of the four sites of S.", "The remaining notes are on the crystal's structure and ground state.", "The gap in r²SCAN is typically 20 to 30% too narrow, by our tests."], "caution": "The crystal's structure or ground state is in some doubt; see the notes after the results.", "values": {"trapping_energy_eV": 0.0}, "structure": {"cell": {"a": 12.997, "b": 3.898, "c": 13.133}, "sites": [["Ca", "4c", 0.1298, 0.25, 0.0819], ["Y", "4c", 0.3541, 0.25, 0.2967], ["Y", "4c", 0.3917, 0.25, 0.9168], ["S", "4c", 0.0288, 0.25, 0.8824], ["S", "4c", 0.2442, 0.25, 0.4744], ["S", "4c", 0.2821, 0.25, 0.737], ["S", "4c", 0.4672, 0.25, 0.1173]], "relaxed_in": "r²SCAN", "starting_structure": "a calculated one from the Materials Project"}, "ground_state": {"method": "r²SCAN", "program": "our DFT code", "energy_above_hull_meV_per_atom": 0, "magnetic_order": "none"}, "notes_on_the_results": {"notes": ["The supercell has 84 atoms, and its images lie 11.7 Å apart. In that cell, at one mean-value k-point, away from Γ, VASP relaxed five starting distortions with PBEsol, and then with r²SCAN the two lowest that stayed localised and the likeliest that didn't. In r²SCAN, at that k-point, the undistorted cell's highest filled orbital is 89% on S and 9% on Y, counting only what lies within spheres about the atoms. The hole's level is the energy of the highest filled orbital of the distorted, neutral cell.", "A localised hole is only metastable, and costs 0.01 eV more than a free one at the valence-band top. So the trapping energy is given as 0, though that cost is within this method's error. Its level lies 0.67 eV above that edge, and the distortion costs 0.68 eV.", "52% of its orbital is on one S, with 17% on another S nearby. The first S's 2 bonds to Y, of 2.72 Å, lengthen by 0.12 Å, and its 3 bonds to Ca, of 2.88 to 2.93 Å, lengthen by between 0.00 and 0.46 Å. The S moves 0.28 Å relative to those neighbours.", "These energies already include pydefect's correction for the cell's small size, mostly for the ions' polarisation beyond it. It lowers the hole's energy by 0.17 eV and deepens its level by 0.34 eV, but those parts depend on the supercell, and only the totals belong to the crystal. The correction uses a high-frequency permittivity of 5.3 to 5.8 by axis, and a static permittivity of 14.3 to 15.5 by axis.", "The remaining notes are on the crystal's structure and ground state.", "Learned potentials relaxed some other structures of this formula and put them higher, and DFT didn't calculate them, so one may still be lower."]}, "run_times": {"this_property": ["Our DFT code, r²SCAN single point (28 atoms, 20 k-points): 20 s on 4 vCPUs (AMD EPYC).", "Our DFT code, r²SCAN DFPT Γ-point phonons, permittivity and Born charges with their ground state (28 atoms, 24 k-points, further k-points of its own for the field's response): 3.6 min on 16 vCPUs (AMD EPYC).", "pydefect, finite-size charge corrections, 8 runs: 2 to 7 s each on 4 vCPUs, summing to 34 s."]}}